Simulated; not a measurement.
{"formula": "NiCu3Au4", "space_group": "Pmmm", "property": "electric field gradients and quadrupole couplings", "method": {"name": "r²SCAN", "program": "our DFT code", "known_error": "These runs use's own PAW data, which differ from the ground state's."}, "notes": ["The gradients are for atoms at rest. Vzz is the tensor's principal value of largest size. A coupling is the size of eQVzz/h, for the isotope's tabulated quadrupole moment Q (Stone, IAEA, INDC(NDS)-0833, 2021). A site's number counts its element's sites in the structure's order.", "Spin–orbit coupling is left out, which can move the gradients at and beside Au. In our tests it moved some heavy elements' by next to nothing, and Bi's in Bi₂Se₃ by over half.", "At Ni, Cu1 and Cu2, a coarser mesh of k-points may change the gradient by up to a quarter, or by 0.04 × 10²¹ V/m² where it is small."], "caution": "Some of these results are doubtful; see the notes after them.", "values": {"sites": {"Ni": {"Vzz_1e21_V_per_m2": 1.19, "asymmetry": 0.87, "isotope": "61Ni", "quadrupole_coupling_size_MHz": 4.66, "highest_NQR_line_MHz": 2.61}, "Cu1": {"Vzz_1e21_V_per_m2": -0.68, "asymmetry": 0.12, "isotope": "63Cu", "quadrupole_coupling_size_MHz": 3.64, "highest_NQR_line_MHz": 1.82}, "Cu2": {"Vzz_1e21_V_per_m2": -0.18, "asymmetry": 0.98, "isotope": "63Cu", "quadrupole_coupling_size_MHz": 0.981, "highest_NQR_line_MHz": 0.564}, "Au1": {"Vzz_1e21_V_per_m2": -6.79, "asymmetry": 0.26, "Vzz_axis": "along b", "isotope": "197Au", "quadrupole_coupling_size_MHz": 89.8, "highest_NQR_line_MHz": 45.4}, "Au2": {"Vzz_1e21_V_per_m2": 5.58, "asymmetry": 0.34, "Vzz_axis": "along a", "isotope": "197Au", "quadrupole_coupling_size_MHz": 73.8, "highest_NQR_line_MHz": 37.6}, "Au3": {"Vzz_1e21_V_per_m2": -4.76, "asymmetry": 0.78, "Vzz_axis": "along c", "isotope": "197Au", "quadrupole_coupling_size_MHz": 63.0, "highest_NQR_line_MHz": 34.6}}}, "structure": {"cell": {"a": 3.405, "b": 4.105, "c": 8.214}, "sites": [["Ni", "1a", 0, 0, 0], ["Cu", "1c", 0, 0, 0.5], ["Cu", "2r", 0, 0.5, 0.247], ["Au", "1f", 0.5, 0.5, 0], ["Au", "1h", 0.5, 0.5, 0.5], ["Au", "2s", 0.5, 0, 0.2481]], "relaxed_in": "r²SCAN", "starting_structure": "a calculated one from the Alexandria database"}, "ground_state": {"method": "r²SCAN", "program": "our DFT code", "energy_above_hull_meV_per_atom": 36, "magnetic_order": "none"}, "notes_on_the_results": {"notes": ["At Au1, a coarser mesh of k-points changes the gradient by 6%.", "By Löwdin's projections in our DFT code, Au1's d orbitals hold 9.73 electrons, and dxy + dx²−y² − (dxz + dyz)/2 − dz² is +0.01, with z along the axis of Vzz; Au2's d orbitals hold 9.77 electrons, and dxy + dx²−y² − (dxz + dyz)/2 − dz² is −0.01, with z along the axis of Vzz; Au3's d orbitals hold 9.75 electrons, and dxy + dx²−y² − (dxz + dyz)/2 − dz² is +0.01, with z along the axis of Vzz. These counts move charge from anions to cations, so they compare only between sites with like neighbours, and to about 0.03 electron. A positive imbalance makes Vzz more positive, but uneven p orbitals, which aren't counted, often outweigh it.", "The gradient at Au1, Au2 and Au3 is less sure than the known error says. Those of linear gold(I) were 11 to 38% too small, and those of square-planar gold(III) up to 1.9 mm/s off, most of all where the measured one is near zero.", "The gradient at Ni is less sure than the known error says. In our repeats of gradients over 0.3 × 10²¹ V/m² that passed our other checks, our DFT code's and VASP's sizes differed by over a quarter at 17 of 48 sites of Ni, against 4% of the sites of most other elements.", "Where the asymmetry is near 1, Vzz's sign and axis say little."]}, "run_times": {"this_property": ["Our DFT code, r²SCAN single point with electric field gradients (8 atoms, 3,332 k-points): 78 s on 4 vCPUs (Intel Xeon).", "Our DFT code, r²SCAN single point with electric field gradients on a coarser k-mesh as a check (8 atoms, 1,680 k-points): 1.7 min on 4 vCPUs (Intel Xeon).", "Our DFT code, r²SCAN single point (8 atoms, 770 k-points): 56 s on 4 vCPUs (AMD EPYC).", "Together these used 16 vCPU-minutes."]}}